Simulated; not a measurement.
{"formula": "FeInO3", "space_group": "Pnma", "property": "band gap", "method": {"name": "HSE06, without phonons or spin–orbit coupling", "program": "dft", "known_error": "In our tests on 44 magnetic insulators of 3d metals, HSE06 missed the measured gap, mostly an edge of absorption, by 0.7 eV on average, and was usually too wide."}, "notes": ["Excitations within a partly filled d shell can absorb light far below this gap.", "HSE06 with spin–orbit coupling isn't set up here for magnets.", "Spin–orbit coupling, which is left out, may change this gap.", "Coordinates of k are in the reciprocal axes of the conventional cell.", "The remaining notes are on the crystal's structure and ground state.", "r²SCAN+U can choose the wrong magnetic order, or give one to a crystal that really has none."], "structure": {"cell": {"a": 5.408, "b": 7.745, "c": 5.181}, "sites": [["Fe", "4a", 0, 0, 0], ["In", "4c", 0.0618, 0.25, 0.4769], ["O", "4c", 0.4368, 0.25, 0.6313], ["O", "8d", 0.1954, 0.5704, 0.6922]], "relaxed_in": "r²SCAN+U (U = 2.5 eV on Fe)", "starting_structure": "a calculated one from the Alexandria database"}, "values": {"band_gap_eV": 2.99, "gap_type": "indirect", "valence_top_at": "zone-boundary point k = (0, 0.5, 0.5)", "conduction_bottom_at": "Γ", "least_direct_gap_eV": 3.42, "least_direct_gap_at": "Γ", "band_gap_with_spin_orbit_eV": null, "sizes_of_the_largest_moments_within_atomic_spheres_μB": {"Fe": 4.0}}, "ground_state": {"method": "r²SCAN+U", "program": "dft", "energy_above_hull_meV_per_atom": 59, "band_gap_eV": 2.12, "magnetic_order": "antiferromagnetic"}, "notes_on_the_results": {"notes": ["The remaining notes are on the crystal's structure and ground state.", "Another structure of this formula, a measured one (COD 2009424) in space group P6_3/mmc, lies 47 meV per atom below the crystal."]}, "run_times": {"this_property": ["HSE06 single point with band energies (20 atoms, 32 k-points, bands at 3 k-points, spin-polarised): 89 s on 16 vCPUs (Intel Xeon)."]}}